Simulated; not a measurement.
{"formula": "La2Zn2O5", "space_group": "Pnma", "property": "point defect", "of": {"defect": "Mg on La's site"}, "method": {"name": "r²SCAN supercell at one k-point, searched from several starting structures in PBEsol, corrected for its size, and set against HSE06's band edges", "program": "VASP 6.6.1, with our DFT code for the band edges and the permittivity, and pydefect 0.10.1 for the correction", "known_error": "Twenty-four acceptors' levels were 0.26 eV from measured ones on average, and mostly too deep; formation energies were 0.5 eV off for Schottky and Frenkel pairs, nearly all in halides, and a like calculation of neutral oxygen vacancies was 0.8 eV off."}, "notes": ["Charges from +1 to −1 were calculated, in a supercell of 144 atoms whose images lie 11.4 Å apart. There, at one mean-value k-point, away from Γ, VASP relaxed nine defect structures with PBEsol, and then, with r²SCAN, the best at each charge that the defect held. A relaxation stops, often at its first step in the second functional, once it is predicted to gain under 4 meV more in the first or 8 meV in the second, and that gain is counted. One that runs out of steps may have up to 50 meV left. The size correction (after Kumagai and Oba) uses a static permittivity of 23 to 27 by axis.", "The remaining notes are on the crystal's structure and ground state.", "The gap of an oxide of Zn, Cd, In or tetravalent Sn in r²SCAN is often half the real one."], "caution": "Some of these results are doubtful; see the notes after them.", "values": {"host_band_gap_eV": 3.4, "stable_charges": [0, -1], "transition_levels": [{"charges": "0/-1", "above_valence_band_eV": 0.02, "below_conduction_band_eV": 3.38, "kind": "shallow acceptor"}], "formation_energy_with_fermi_level_at_valence_band_top_eV": {"0": 1.86, "-1": 1.88}, "formation_energy_with_fermi_level_in_mid_gap_eV": 0.18, "growth_for_these_energies": {"favours_the_defect": "most", "chemical_potentials_from_elements_at_0_K_eV": {"Mg": -4.85, "La": -7.56}, "in_equilibrium_with": ["the phases into which the crystal would decompose, in its place", "O₂ gas at 1000 K and 1 bar", "solid La₂O₃ from the Materials Project", "solid MgO from the Materials Project"]}}, "structure": {"cell": {"a": 5.545, "b": 15.868, "c": 5.682}, "sites": [["La", "8d", 0.0288, 0.1133, 0.4882], ["Zn", "4a", 0, 0, 0], ["Zn", "4c", 0.0439, 0.25, 0.9487], ["O", "4c", 0.399, 0.25, 0.8775], ["O", "8d", 0.0353, 0.6415, 0.9189], ["O", "8d", 0.2143, 0.5174, 0.2878]], "relaxed_in": "r²SCAN", "starting_structure": "a calculated one from the Alexandria database"}, "ground_state": {"method": "r²SCAN", "program": "our DFT code", "energy_above_hull_meV_per_atom": 52, "magnetic_order": "none"}, "notes_on_the_results": {"notes": ["Aligned by the mean electrostatic potential, HSE06's valence-band top lies 0.85 eV below r²SCAN's, and its conduction-band bottom 0.28 eV above r²SCAN's, whose gap is 2.26 eV with the supercell's settings. Unless it is said below, a deep level stays put while those edges move, so its depth changes by that edge's shift.", "The level (0/−1) is shallow: no deeper state of its hole was found by a search that began in PBEsol, and a hydrogen-like model with a calculated band mass of 0.93 free-electron masses binds it by roughly 0.021 eV.", "At a charge of −1, it has 4 O at 2.05 to 2.10 Å, where La had 6 O at 2.38 to 2.69 Å (of which 2 O are now 2.84 to 3.12 Å away).", "These energies put the crystal 52 meV per atom above its competing phases of other formulas, so it is taken as level with them, which narrows the chemical potentials' range or fixes them.", "With the Fermi level at the valence-band top, the formation energy is 3.24 eV at a charge of +1. By these runs that charge is never stable, and in a larger cell the defect may not keep it.", "O₂ is taken as no richer than at 1000 K and 1 bar, and all else is at 0 K. With the Fermi level less than 1.52 eV below the conduction-band bottom its energy is below zero, so it would form until it had pushed the Fermi level back. No growth is in equilibrium with so unstable a crystal. Its own atoms' chemical potentials are on average 0.05 eV higher than those that are used, and one element's may be many times that, which would shift the formation energies, but not the levels.", "Only the nearest neighbours are listed, so longer bonds may be left out. HSE06 often makes so wide a gap too narrow, by a few tenths of an eV or, in the widest, by over 2 eV, so levels may lie further from one edge or both than is given, and one just inside the true gap may be missed. The edges' error also passes into the formation energies of charged states, and of those with a shallow or localised carrier."]}, "run_times": {"this_property": ["Our DFT code, r²SCAN single point (36 atoms, 18 k-points): 64 s on 4 vCPUs (AMD EPYC 7R43).", "Our DFT code, HSE06 single point (36 atoms, 18 k-points): 6.5 min on 16 vCPUs (AMD EPYC).", "Our DFT code, r²SCAN single point with band energies (36 atoms, 36 k-points, bands at 4 k-points): 33 s on 4 vCPUs (Intel Xeon 6975P-C).", "Our DFT code, r²SCAN DFPT Γ-point phonons, permittivity and Born charges with their ground state (36 atoms, 32 k-points, further k-points of its own for the field's response): 10 s on one H100 GPU.", "pydefect, finite-size charge corrections, 13 runs: 2 to 6 s each on 4 vCPUs, summing to 44 s.", "Its runs, timed or not, include those on the perfect crystal, and any on an element, but not those behind its hull of competing phases."]}}